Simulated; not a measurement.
{"formula": "GaS", "space_group": "P6_3/mmc", "property": "point defect", "of": {"defect": "Se on S's site"}, "method": {"name": "HSE06 supercell at one k-point, with the atoms held where r²SCAN+rVV10 left them after a search in PBEsol, and corrected for its size", "program": "VASP 6.6.1, with our DFT code for the band gap and the permittivities, and pydefect 0.10.1 for the correction", "known_error": "This sort of defect wasn't checked systematically, but donors' levels deeper than 0.1 eV were 0.3 eV from measured ones on average, and anion vacancies' 0.5 eV."}, "notes": ["Charges from +2 to −2 were calculated, in a supercell of 56 atoms whose images lie 9.5 Å apart. There, at one mean-value k-point, away from Γ, VASP relaxed twelve defect structures with PBEsol, and then, with r²SCAN+rVV10, the best at each charge that the defect held. A relaxation stops, often at its first step in the second functional, once it is predicted to gain under 4 meV more in the first or 8 meV in the second, and that gain is counted. One that runs out of steps may have up to 50 meV left. The size correction (after Kumagai and Oba) uses a static permittivity of 5.4 to 9.5 by axis.", "VASP then ran HSE06 on one of the defect's structures and on the perfect cell, with the atoms held. Those are the states that were stable in r²SCAN or might become so, and the hybrid hasn't tested any other charge. The valence-band top is the perfect cell's highest level, moved by r²SCAN's step from its k-point to the true top, and the gap of 2.4 eV is HSE06's by our DFT code.", "An electron that might trap itself beside it wasn't sought. Only the nearest neighbours are listed, so longer bonds may be left out.", "The remaining notes are on the crystal's structure and ground state.", "The gap in r²SCAN+rVV10 is typically 20 to 30% too narrow, by our tests."], "values": {"host_band_gap_eV": 2.4, "stable_charges": [0], "transition_levels": []}, "structure": {"cell": {"a": 3.581, "c": 15.507}, "sites": [["Ga", "4e", 0, 0, 0.1714], ["S", "4f", "1/3", "2/3", 0.1024]], "relaxed_in": "r²SCAN+rVV10", "starting_structure": "a calculated one from the Materials Project"}, "ground_state": {"method": "r²SCAN+rVV10", "program": "our DFT code", "energy_above_hull_meV_per_atom": 0, "magnetic_order": "none"}, "notes_on_the_results": {"notes": ["The defect is neutral at every Fermi level, with no level found in the gap. No positive state was found to be stable in the gap. No negative state was found to be stable in the gap.", "Counting from the valence-band top, the study from r²SCAN+rVV10's energies, in the same gap, has no level in the gap.", "At a charge of 0, it has 3 Ga at 2.43 Å, where S had 3 Ga at 2.33 Å."]}, "run_times": {"this_property": ["Our DFT code, r²SCAN single point, 2 runs (8 atoms): 4 s (98 k-points) and 6 s (363 k-points) on 4 vCPUs (Intel Xeon 6975P-C).", "Our DFT code, r²SCAN single point with band energies, 5 runs (8 atoms): from 4 s (98 k-points, bands at 17 k-points) to 8 s (98 k-points, bands at 15 k-points) on 4 vCPUs, summing to 27 s.", "Our DFT code, HSE06 single point with band energies, 2 runs (8 atoms, 98 k-points): 15 s (bands at 1 k-point) and 34 s (bands at 2 k-points) on 16 vCPUs.", "Our DFT code, r²SCAN DFPT Γ-point phonons, permittivity and Born charges with their ground state (8 atoms, 128 k-points, 128-point k-mesh for the density and further k-points of its own for the field's response): 15 s on 16 vCPUs (AMD EPYC).", "pydefect, finite-size charge corrections, 11 runs: 2 to 3 s each on 4 vCPUs (Intel Xeon), summing to 31 s.", "Its runs, timed or not, include those on the perfect crystal, and the semilocal search for the defect's structures."]}}